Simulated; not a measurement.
{"formula": "Sc5Hf", "space_group": "Amm2", "property": "magnetic moments under pressure", "method": {"name": "r²SCAN, from cells of slightly less and more volume with the shape and atoms relaxed, at 0 K", "program": "dft", "known_error": "In our tests of r²SCAN on three strongly magnetic metals, the net moment's fall with pressure was within 12% of the measured one in two of them, but three times too small in YFe₂, and in 29 crystals whose d ln m/d ln V was 1 or more, another meta-GGA found no magnetic order in half, and typically differed by a factor of two in the rest."}, "notes": ["The values leave out spin–orbit coupling."], "caution": "The crystal's structure or ground state is in some doubt; see the notes after the results.", "structure": {"cell": {"a": 5.246, "b": 3.265, "c": 17.018}, "sites": [["Sc", "2a", 0, 0, 0], ["Sc", "2a", 0, 0, 0.3314], ["Sc", "2a", 0, 0, 0.6632], ["Sc", "2b", 0.5, 0, 0.2182], ["Sc", "2b", 0.5, 0, 0.891], ["Hf", "2b", 0.5, 0, 0.553]], "relaxed_in": "r²SCAN", "starting_structure": "a calculated one from the Alexandria database"}, "values": {"log_moment_slope_with_log_volume": 0.11, "hydrostatic_bulk_modulus_GPa": 63.5}, "ground_state": {"method": "r²SCAN", "program": "dft", "energy_above_hull_meV_per_atom": 32, "magnetic_order": "ferromagnetic", "kind_of_order_is_decided_in_this_method": false}, "notes_on_the_results": {"notes": ["With 2% less and more volume (steps of 0.02 in ln V), and the shape and atoms relaxed, in the same magnetic order, the pressure changes by +1.31 and −1.23 GPa, which is a bulk modulus of 63.5 GPa. Each 1% of volume changes a by 0.37%, b by 0.31% and c by 0.32%.", "The integral of the spin density's size, which is 0.45 μB per atom, changes by −0.38% when squeezed and by +0.05% when stretched, so d ln m/d ln V is 0.11. The net moment changes by −0.007 and −0.002 μB per formula unit.", "The remaining notes are on the crystal's structure and ground state.", "The magnetic order is undecided, since the lowest states are too close to rank with confidence. DFT often gives a metal weak moments that the real one lacks, so this one's may not be real."]}, "run_times": {"this_property": ["r²SCAN relaxation in a fixed cell, 8 runs (6 atoms, 630 k-points, spin-polarised): from 16 s (1 step) to 74 s (4 steps) on 16 vCPUs, summing to 4.1 min."]}}